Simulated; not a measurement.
{"formula": "Zr6Ir7Al16", "space_group": "Fm-3m", "property": "magnetic moments under pressure", "method": {"name": "r²SCAN, from cells of slightly less and more volume with the shape and atoms relaxed, at 0 K", "program": "dft", "known_error": "In our tests of r²SCAN on three strongly magnetic metals, the net moment's fall with pressure was within 12% of the measured one in two of them, but three times too small in YFe₂, and in 29 crystals whose d ln m/d ln V was 1 or more, another meta-GGA found no magnetic order in half, and typically differed by a factor of two in the rest."}, "notes": ["The values leave out spin–orbit coupling."], "caution": "The crystal's structure or ground state is in some doubt; see the notes after the results.", "values": {"log_moment_slope_with_log_volume": -0.74, "hydrostatic_bulk_modulus_GPa": 169}, "structure": {"cell": {"a": 12.288}, "sites": [["Zr", "24e", 0.3107, 0, 0], ["Ir", "4a", 0, 0, 0], ["Ir", "24d", 0, 0.25, 0.25], ["Al", "32f", 0.1198, 0.1198, 0.1198], ["Al", "32f", 0.3364, 0.3364, 0.3364]], "relaxed_in": "r²SCAN", "starting_structure": "a calculated one from the Materials Project"}, "ground_state": {"method": "r²SCAN", "program": "dft", "energy_above_hull_meV_per_atom": 0, "magnetic_order": "antiferromagnetic", "kind_of_order_is_decided_in_this_method": false}, "notes_on_the_results": {"notes": ["With 2% less and more volume (steps of 0.02 in ln V), and the shape and atoms relaxed, in the same magnetic order, the pressure changes by +3.53 and −3.24 GPa, which is a bulk modulus of 169 GPa.", "The integral of the spin density's size, which is 0.09 μB per atom, changes by +1.23% when squeezed and by −1.72% when stretched, so d ln m/d ln V is −0.74.", "The remaining notes are on the crystal's structure and ground state.", "The magnetic order is undecided, since the lowest states are too close to rank with confidence. DFT often gives a metal weak moments that the real one lacks, so this one's may not be real."]}, "run_times": {"this_property": ["r²SCAN relaxation in a fixed cell, 5 runs (58 atoms, 96 k-points, spin-polarised): from 2.1 min (2 steps) to 3.6 min (4 steps) on 16 vCPUs (AMD EPYC), summing to 15 min."]}}